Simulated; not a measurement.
{"conductor": "MoSi2 (C11b)", "boundary": "(431) twin boundary", "disorientation_deg": 19, "series": ["The resistance of grain boundaries in MoSi2 (C11b): twins by 180° about the boundary's normal", "The resistance of the (431) twin boundary in C11b conductors"], "method": "Landauer transmission at zero bias between two semi-infinite perfect crystals, from plane-wave PAW DFT in our DFT code, in r²SCAN, PBEsol and LAK (the meta-GGA of Lebeda, Aschebrock and Kümmel), all on one structure. The junction's potential comes from a slab of 347 atoms, with about 25 Å or more of each crystal, k-points that span 57 Å or more, Fermi–Dirac occupations at 300 K and no search for lower electronic states. Each crystal's potential comes from a bulk run of its own. The plane waves fade out smoothly around 450 eV in r²SCAN, 300 eV in PBEsol and 570 eV in LAK. The conductance per area, G, is averaged over the electrons' energies at 300 K, with the atoms at rest, and is summed over 782 inequivalent k-points in r²SCAN, which the program refined. With G₁ and G₂ the perfect crystals' ballistic conductances, the specific resistance is 1/G − (1/G₁ + 1/G₂)/2, a formula that takes the arriving electrons' directions to be randomised. 1 fΩ m² is 10⁻¹⁵ Ω m². In r²SCAN, PBEsol and LAK we left out the program's second self-consistent run, at 300 K and on refined k-points.", "structure_found_by": "The clean boundary is flat, ordered and at 0 K. 1,204 trials on interatomic potentials, ranked by the learned potential PET-MAD, proposed its forms, at the crystal's own composition. r²SCAN relaxed the best in a periodic bicrystal, whose boundaries are about 12 Å apart, and this is the lowest that ended soundly, or the simplest that ties with it. It was then set between two perfect crystals at r²SCAN's lattice, which were held at the offset of that bicrystal's grains, and r²SCAN relaxed the 24 Å between them again, in a slab with about 7 Å or more of each.", "tests": "On 15 ordered grain boundaries in 11 conductors, 25 Å of each crystal in the slab changed the resistance by at most 0.5%. Relaxing a region about 10 Å thicker around each of those boundaries changed its resistance by at most 2%. As a second code, SIESTA with TBtrans repeated 200 of our smaller ordered boundaries in PBEsol, on the same structures and by the same formula. Of those, 95 had a guest, and 183 were drawn at random. It gave no result on 2 more. Our DFT code's whole resistance differed from SIESTA's by a median 1.3%, and by at most 20%.", "lab_check": "We found no usable measurement of the resistance of a boundary or fault in such a compound. On elemental metals' clean boundaries this method missed its lab check, as in earlier studies, since real polycrystals resisted up to several times as much.", "doubts": ["Some of these results are doubtful; see the notes after them."], "results": {"r²SCAN": {"specific_resistance_fOhm_m2": 15.1, "conductance_per_fOhm_m2": 0.04194, "perfect_crystal's_ballistic_conductance_per_fOhm_m2": 0.114, "percent_of_channels_reflected": 63.4, "program's_estimate_of_the_k_sum's_error_in_the_conductance_percent": 0.7}, "PBEsol": {"specific_resistance_fOhm_m2": 14.3, "conductance_per_fOhm_m2": 0.0447, "perfect_crystal's_ballistic_conductance_per_fOhm_m2": 0.124, "percent_of_channels_reflected": 63.8, "program's_estimate_of_the_k_sum's_error_in_the_conductance_percent": 0.7}, "LAK": {"specific_resistance_fOhm_m2": 16.4, "conductance_per_fOhm_m2": 0.03852, "perfect_crystal's_ballistic_conductance_per_fOhm_m2": 0.105, "percent_of_channels_reflected": 63.3, "program's_estimate_of_the_k_sum's_error_in_the_conductance_percent": 0.7}}, "range_across_methods_as_percent_of_their_mean": 14.1, "resistivity_that_one_such_boundary_across_a_line_every_10_nm_would_add_uOhm_cm": {"r²SCAN": 151, "PBEsol": 143, "LAK": 164}, "copper_calculated_likewise": {"boundary": "Σ5 (210)[001] symmetric tilt boundary", "specific_resistance_fOhm_m2": {"r²SCAN": 0.142, "PBEsol": 0.14, "LAK": 0.146}, "this_boundary's_over_that": {"r²SCAN": 110, "PBEsol": 100, "LAK": 110}}, "the_boundary": {"about": "In r²SCAN, for the clean boundary in the periodic bicrystal. A bond joins unlike atoms within 3.28 Å. An atom is disturbed if its neighbours lie, as a root mean square, over a tenth of the shortest bond from their places in either grain.", "lattice_constants_A": [3.202, 3.202, 7.818], "energy_J_m2": 1.594, "excess_volume_A3_per_A2": 0.2, "repeat's_area_A2": 62.8, "the_boundary's_plane_is": "no mirror or glide plane", "disturbed_atoms_per_nm2": 38.2, "net_bonds_missing_per_nm2": 8.0, "shortest_distances_A": {"bicrystal": {"Mo–Mo": 3.04, "Mo–Si": 2.41, "Si–Si": 2.39}, "bulk": {"Mo–Mo": 3.2, "Mo–Si": 2.6, "Si–Si": 2.58}}}, "its_electrons": {"method": "r²SCAN", "percent_reflected_at_0.15_eV_below_the_Fermi_level_at_it_and_0.15_eV_above": [66, 64, 65], "least_and_most_Bader_charge_e": {"between_the_crystals": {"Si": [-0.13, -0.01], "Mo": [0.08, 0.26]}, "in_the_lower_crystal": {"Mo": 0.15, "Si": -0.08}}}, "structure": {"repeat_in_the_plane_A": [[4.5174, 0.0, 0.0], [1.0921, 13.8996, 0.0]], "lower_crystal": {"fills_the_heights_below_A": -0.226, "vectors_A": [[-4.5174, 0.0, 0.0], [-1.0921, -13.8996, 0.0], [-2.248, -3.866, 0.6382]], "atoms_A": [["Mo", 7.871, 11.908, 5.411], ["Si", 5.603, 10.612, 5.625], ["Si", 3.374, 9.338, 5.835]]}, "atoms_between_A": [["Si", 4.491, 3.708, -0.124], ["Si", 2.259, 2.432, 0.084], ["Mo", 4.508, 1.134, 0.298], ["Si", 3.332, 13.736, 0.519], ["Si", 1.1, 12.461, 0.731], ["Mo", 3.351, 11.169, 0.944], ["Si", 1.085, 9.875, 1.166], ["Si", 3.372, 8.603, 1.376], ["Mo", 1.105, 7.311, 1.58], ["Si", 3.359, 6.015, 1.793], ["Si", 1.128, 4.739, 1.997], ["Mo", 3.376, 3.438, 2.202], ["Si", 1.106, 2.138, 2.418], ["Si", 3.389, 0.86, 2.635], ["Mo", 2.215, 13.462, 2.852], ["Si", 4.463, 12.169, 3.084], ["Si", 2.236, 10.899, 3.302], ["Mo", 4.486, 9.608, 3.508], ["Si", 2.22, 8.317, 3.732], ["Si", 4.512, 7.047, 3.929], ["Mo", 2.244, 5.753, 4.115], ["Si", 4.498, 4.451, 4.319], ["Si", 2.259, 3.167, 4.525], ["Mo", 4.501, 1.863, 4.732], ["Si", 2.229, 0.563, 4.976], ["Si", 1.096, 13.192, 5.207], ["Mo", 3.352, 11.89, 5.43], ["Si", 1.083, 10.611, 5.662], ["Si", 3.373, 9.342, 5.881], ["Mo", 1.104, 8.058, 6.075], ["Si", 3.362, 6.759, 6.275], ["Si", 1.143, 5.485, 6.451], ["Mo", 3.382, 4.191, 6.604], ["Si", 1.112, 2.872, 6.83], ["Si", 3.371, 1.573, 7.043], ["Mo", 1.118, 0.285, 7.296], ["Si", 4.468, 12.927, 7.586], ["Si", 2.224, 11.65, 7.817], ["Mo", 4.486, 10.327, 8.051], ["Si", 2.207, 9.027, 8.254], ["Si", 4.511, 7.768, 8.488], ["Mo", 2.246, 6.508, 8.602], ["Si", 4.511, 5.193, 8.738], ["Si", 2.286, 3.886, 8.874], ["Mo", 4.512, 2.624, 9.012], ["Si", 2.234, 1.369, 9.417], ["Si", 4.478, 0.186, 9.757], ["Mo", 3.331, 12.696, 9.858], ["Si", 1.114, 11.267, 10.162], ["Si", 3.38, 9.932, 10.353], ["Mo", 1.116, 8.716, 10.721], ["Si", 1.106, 6.074, 10.909], ["Si", 3.356, 7.416, 10.93], ["Si", 1.118, 3.521, 10.943], ["Mo", 3.366, 4.823, 10.978], ["Mo", 1.064, 12.876, 12.031], ["Si", 2.248, 0.324, 12.037], ["Si", 3.313, 11.645, 12.058], ["Si", 4.498, 1.434, 12.48], ["Mo", 2.295, 2.679, 12.865], ["Si", 4.486, 3.897, 13.006], ["Si", 2.212, 5.397, 13.127], ["Mo", 4.474, 6.698, 13.195], ["Si", 2.222, 7.994, 13.251], ["Si", 4.462, 9.201, 13.633], ["Mo", 2.208, 10.469, 13.884], ["Si", 4.522, 11.774, 14.134], ["Si", 2.221, 13.076, 14.316], ["Mo", 3.392, 0.418, 14.638], ["Si", 1.131, 1.692, 14.822], ["Si", 3.379, 2.989, 15.073], ["Mo", 1.12, 4.331, 15.211], ["Si", 3.393, 5.631, 15.388], ["Si", 1.1, 6.902, 15.542], ["Mo", 3.365, 8.168, 15.802], ["Si", 1.107, 9.444, 16.016], ["Si", 3.341, 10.721, 16.198], ["Mo", 1.111, 12.003, 16.464], ["Si", 3.367, 13.311, 16.691], ["Si", 4.503, 0.687, 16.905], ["Mo", 2.245, 2.001, 17.15], ["Si", 4.527, 3.295, 17.349], ["Si", 2.24, 4.577, 17.536], ["Mo", 4.509, 5.866, 17.736], ["Si", 2.254, 7.164, 17.931], ["Si", 4.476, 8.433, 18.132], ["Mo", 2.23, 9.723, 18.369], ["Si", 4.499, 11.015, 18.574], ["Si", 2.213, 12.286, 18.8], ["Mo", 4.48, 13.584, 19.029], ["Si", 1.138, 0.982, 19.244], ["Si", 3.372, 2.261, 19.457], ["Mo", 1.123, 3.562, 19.671], ["Si", 3.392, 4.86, 19.867], ["Si", 1.102, 6.133, 20.07], ["Mo", 3.369, 7.425, 20.288], ["Si", 1.118, 8.72, 20.49], ["Si", 3.347, 9.991, 20.706], ["Mo", 1.097, 11.286, 20.932], ["Si", 3.365, 12.579, 21.144], ["Si", 5.597, 13.855, 21.358], ["Mo", 2.255, 1.253, 21.576], ["Si", 4.523, 2.552, 21.787], ["Si", 2.238, 3.828, 21.997], ["Mo", 4.504, 5.124, 22.209], ["Si", 2.254, 6.418, 22.416], ["Si", 4.484, 7.693, 22.625], ["Mo", 2.233, 8.986, 22.843], ["Si", 4.5, 10.28, 23.056], ["Si", 2.213, 11.555, 23.268], ["Mo", 4.48, 12.851, 23.485]], "upper_crystal": {"fills_the_heights_above_A": 23.588, "vectors_A": [[4.5174, 0.0, 0.0], [1.0921, 13.8996, 0.0], [2.248, 3.866, 0.6382]], "atoms_A": [["Mo", -2.262, 1.991, 17.099], ["Si", 0.007, 3.288, 17.313], ["Si", 2.235, 4.561, 17.523]]}}, "notes_on_the_results": {"doubts": ["In r²SCAN, PBEsol and LAK: a crystal has few channels. "]}, "run_times": ["r²SCAN relaxation between two leads, in our DFT code (177 atoms): 17 s on one H200.", "r²SCAN transmission in our DFT code (347 atoms): 617 s on one H100.", "PBEsol transmission in our DFT code (347 atoms): 573 s on one H100.", "LAK transmission in our DFT code (347 atoms): 769 s on one H100."]}